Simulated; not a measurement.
{"material": "amorphous Zr₀.₈Sc₀.₂O₁.₉ on GaN", "family": "amorphous insulators on GaN and silicon carbide", "design": {"channel": "GaN", "host": "Zr", "guest": "Sc", "share": 0.2, "nitrogen": 0}, "what": "one periodic stack of amorphous Zr₀.₈Sc₀.₂O₁.₉ and GaN(0001), with two interfaces", "formula": "Ga120Sc8Zr32H18N120O85", "method": "Quenched from the melt with the learned potential PET-MAD, and partly relaxed in r²SCAN with the channel's inner planes held. The barriers use this stack's line-up, HSE06 edges for the channel, and dielectric-dependent PBE0 edges for the vibrating glass. The channel is two mirrored halves, whose backs are capped with hydrogen and face each other across a gap.", "check_against_measurements": {"summary": "Barriers for holes were compared with 18 photoemission values from three groups, mostly of simple oxides on GaN. A change of insulator within one group's values was 0.63 eV off, against 1.03 eV for predicting no change, but among the metal oxides alone it was hardly better than predicting no change. Barriers for electrons failed the same check (1.6 eV off, no better than no change), and oxynitrides, the interface's own dipole and the other properties are unchecked.", "properties": {"barrier for holes": {"bar": "missed, with an error in a change of 0.63 eV, where 0.5 was allowed and predicting no change gives 1.03", "least_change_taken_as_resolved": "0.65 eV"}}, "failed": {"barrier for electrons": "an error in a change of 1.63 eV, against a bar of 0.50 and 1.60 for predicting no change"}}, "known_limit": "Against 12 measured cases on GaN and SiC, ten of this method's conduction edges were within about 0.8 eV, as often high as low. MgO's was about 3 eV too low, and that of an oxide of Al and Ti 1.5 eV too high. So a change in the barrier for electrons between insulators was no better than predicting none.", "caveats": ["By our own rule, a cell is partly crystallised if its cations' strongest Bragg peak is over half a perfect crystal's. Glassy ones have 0.15 to 0.4 of it, and some lie between.", "The hybrid's gaps of these glasses can miss those of real films by about 2 eV either way. Silica's is 9.9 eV against a measured 8.9 (Afanas'ev and Stesmans, 2000), and MgO's barriers on GaN are 2.3 eV for holes and 0.1 for electrons, against a measured 1.2 and 2.8 (Supardan and colleagues, 2019)."], "against_photoemission": "This very pair wasn't compared. In the check's ZrO₂ on GaN, the insulator's conduction edge over the channel's valence edge is 0.32 eV below one group's measured value, and the barrier for holes is 0.75 eV above one group's measured value. This design may miss by another amount.", "quench_ps": 13.8, "partly_crystallised": false, "strongest_bragg_peak_of_the_cations": 0.256, "barriers_ev": {"electrons": 1.57, "holes": 1.0}, "r2scan_gap_at_one_k_point_ev": 2.431, "largest_force_left_ev_angstrom": 0.283, "structure_from_learned_potential": {"lattice_angstrom": [[9.567, 5.524, 0.0], [-9.567, 5.524, 0.0], [0.0, 0.0, 47.167]], "sites_fractional": [["Ga", 0.998, 0.5024, 0.5934], ["Ga", 0.1661, 0.8348, 0.5945], ["Ga", 0.9965, 0.9997, 0.5937], ["Ga", 0.1656, 0.3363, 0.5938], ["Ga", 0.3329, 0.6712, 0.5951], ["Ga", 0.3317, 0.1698, 0.593], ["Ga", 0.4992, 0.5012, 0.5966], ["Ga", 0.6679, 0.8342, 0.596], ["Ga", 0.506, 0.0048, 0.593], ["Ga", 0.6635, 0.3354, 0.5959], ["Ga", 0.8367, 0.67, 0.5951], ["Ga", 0.8365, 0.173, 0.5945], ["N", 0.1667, 0.6685, 0.5808], ["N", 0.3352, 0.0022, 0.5816], ["N", 0.1631, 0.1677, 0.5806], ["N", 0.3336, 0.5036, 0.582], ["N", 0.5024, 0.8347, 0.5811], ["N", 0.4985, 0.3371, 0.5809], ["N", 0.6675, 0.6678, 0.5824], ["N", 0.8307, 0.0026, 0.5814], ["N", 0.6702, 0.173, 0.581], ["N", 0.83, 0.5009, 0.5814], ["N", 0.0019, 0.8364, 0.5806], ["N", 0.0001, 0.3368, 0.5804], ["Ga", 0.1671, 0.6669, 0.5397], ["Ga", 0.3334, 0.0, 0.5398], ["Ga", 0.1659, 0.1667, 0.5395], ["Ga", 0.3339, 0.5007, 0.5403], ["Ga", 0.5006, 0.833, 0.5398], ["Ga", 0.5004, 0.3346, 0.5399], ["Ga", 0.6666, 0.6666, 0.5405], ["Ga", 0.8325, 0.0001, 0.5399], ["Ga", 0.6676, 0.1682, 0.5397], ["Ga", 0.8323, 0.4999, 0.54], ["Ga", 0.0002, 0.8335, 0.5396], ["Ga", 0.9999, 0.3336, 0.5394], ["N", 0.0, 0.5, 0.5262], ["N", 0.1667, 0.8333, 0.5262], ["N", 0.0, 0.0, 0.5262], ["N", 0.1667, 0.3333, 0.5262], ["N", 0.3333, 0.6667, 0.5262], ["N", 0.3333, 0.1667, 0.5262], ["N", 0.5, 0.5, 0.5262], ["N", 0.6667, 0.8333, 0.5262], ["N", 0.5, 0.0, 0.5262], ["N", 0.6667, 0.3333, 0.5262], ["N", 0.8333, 0.6667, 0.5262], ["N", 0.8333, 0.1667, 0.5262], ["Ga", 0.0, 0.5, 0.4847], ["Ga", 0.1667, 0.8333, 0.4847], ["Ga", 0.0, 0.0, 0.4847], ["Ga", 0.1667, 0.3333, 0.4847], ["Ga", 0.3333, 0.6667, 0.4847], ["Ga", 0.3333, 0.1667, 0.4847], ["Ga", 0.5, 0.5, 0.4847], ["Ga", 0.6667, 0.8333, 0.4847], ["Ga", 0.5, 0.0, 0.4847], ["Ga", 0.6667, 0.3333, 0.4847], ["Ga", 0.8333, 0.6667, 0.4847], ["Ga", 0.8333, 0.1667, 0.4847], ["N", 0.1667, 0.6667, 0.4712], ["N", 0.3333, 1.0, 0.4712], ["N", 0.1667, 0.1667, 0.4712], ["N", 0.3333, 0.5, 0.4712], ["N", 0.5, 0.8333, 0.4712], ["N", 0.5, 0.3333, 0.4712], ["N", 0.6667, 0.6667, 0.4712], ["N", 0.8333, 1.0, 0.4712], ["N", 0.6667, 0.1667, 0.4712], ["N", 0.8333, 0.5, 0.4712], ["N", 0.0, 0.8333, 0.4712], ["N", 1.0, 0.3333, 0.4712], ["Ga", 0.1667, 0.6667, 0.4297], ["Ga", 0.3333, 1.0, 0.4297], ["Ga", 0.1667, 0.1667, 0.4297], ["Ga", 0.3333, 0.5, 0.4297], ["Ga", 0.5, 0.8333, 0.4297], ["Ga", 0.5, 0.3333, 0.4297], ["Ga", 0.6667, 0.6667, 0.4297], ["Ga", 0.8333, 1.0, 0.4297], ["Ga", 0.6667, 0.1667, 0.4297], ["Ga", 0.8333, 0.5, 0.4297], ["Ga", 0.0, 0.8333, 0.4297], ["Ga", 1.0, 0.3333, 0.4297], ["N", 0.0, 0.5, 0.4161], ["N", 0.1667, 0.8333, 0.4161], ["N", 0.0, 0.0, 0.4161], ["N", 0.1667, 0.3333, 0.4161], ["N", 0.3333, 0.6667, 0.4161], ["N", 0.3333, 0.1667, 0.4161], ["N", 0.5, 0.5, 0.4161], ["N", 0.6667, 0.8333, 0.4161], ["N", 0.5, 0.0, 0.4161], ["N", 0.6667, 0.3333, 0.4161], ["N", 0.8333, 0.6667, 0.4161], ["N", 0.8333, 0.1667, 0.4161], ["Ga", 0.0, 0.5, 0.3746], ["Ga", 0.1667, 0.8333, 0.3746], ["Ga", 0.0, 0.0, 0.3746], ["Ga", 0.1667, 0.3333, 0.3746], ["Ga", 0.3333, 0.6667, 0.3746], ["Ga", 0.3333, 0.1667, 0.3746], ["Ga", 0.5, 0.5, 0.3746], ["Ga", 0.6667, 0.8333, 0.3746], ["Ga", 0.5, 0.0, 0.3746], ["Ga", 0.6667, 0.3333, 0.3746], ["Ga", 0.8333, 0.6667, 0.3746], ["Ga", 0.8333, 0.1667, 0.3746], ["N", 0.1667, 0.6667, 0.361], ["N", 0.3333, 1.0, 0.361], ["N", 0.1667, 0.1667, 0.361], ["N", 0.3333, 0.5, 0.361], ["N", 0.5, 0.8333, 0.361], ["N", 0.5, 0.3333, 0.361], ["N", 0.6667, 0.6667, 0.361], ["N", 0.8333, 1.0, 0.361], ["N", 0.6667, 0.1667, 0.361], ["N", 0.8333, 0.5, 0.361], ["N", 0.0, 0.8333, 0.361], ["N", 1.0, 0.3333, 0.361], ["H", 0.3333, 1.0, 0.3394], ["H", 0.1667, 0.1667, 0.3394], ["H", 0.3333, 0.5, 0.3394], ["H", 0.5, 0.8333, 0.3394], ["H", 0.6667, 0.6667, 0.3394], ["H", 0.6667, 0.1667, 0.3394], ["H", 0.8333, 0.5, 0.3394], ["H", 0.0, 0.8333, 0.3394], ["H", 1.0, 0.3333, 0.3394], ["Ga", 0.003, 0.5, 0.0015], ["Ga", 0.1607, 0.8334, 0.9991], ["Ga", 0.001, 0.0001, 0.9998], ["Ga", 0.1679, 0.332, 0.0001], ["Ga", 0.3352, 0.6667, 0.0011], ["Ga", 0.3354, 0.1671, 0.0006], ["Ga", 0.4997, 0.5005, 0.9989], ["Ga", 0.6684, 0.8324, 0.0002], ["Ga", 0.5005, 0.9991, 0.9979], ["Ga", 0.6675, 0.3292, 0.9999], ["Ga", 0.8315, 0.6644, 0.0017], ["Ga", 0.8348, 0.1661, 0.0023], ["N", 0.1678, 0.6696, 0.0134], ["N", 0.3317, 0.9967, 0.0125], ["N", 0.1677, 0.1651, 0.0138], ["N", 0.3344, 0.4997, 0.0137], ["N", 0.5011, 0.8345, 0.013], ["N", 0.5033, 0.3349, 0.013], ["N", 0.6644, 0.6645, 0.014], ["N", 0.836, 0.9996, 0.0142], ["N", 0.6647, 0.1638, 0.0139], ["N", 0.8335, 0.4969, 0.0136], ["N", 0.9974, 0.8327, 0.014], ["N", 0.0031, 0.334, 0.0143], ["Ga", 0.1671, 0.6677, 0.055], ["Ga", 0.3333, 0.9992, 0.0544], ["Ga", 0.1666, 0.1662, 0.055], ["Ga", 0.3338, 0.4998, 0.055], ["Ga", 0.5005, 0.8342, 0.0546], ["Ga", 0.5007, 0.3341, 0.0547], ["Ga", 0.6658, 0.6663, 0.0551], ["Ga", 0.834, 0.9996, 0.0553], ["Ga", 0.6657, 0.166, 0.0551], ["Ga", 0.8331, 0.4992, 0.0552], ["Ga", 0.0002, 0.8338, 0.0552], ["Ga", 0.0009, 0.3335, 0.0554], ["N", 0.0, 0.5, 0.0686], ["N", 0.1667, 0.8333, 0.0686], ["N", 0.0, 0.0, 0.0686], ["N", 0.1667, 0.3333, 0.0686], ["N", 0.3333, 0.6667, 0.0686], ["N", 0.3333, 0.1667, 0.0686], ["N", 0.5, 0.5, 0.0686], ["N", 0.6667, 0.8333, 0.0686], ["N", 0.5, 0.0, 0.0686], ["N", 0.6667, 0.3333, 0.0686], ["N", 0.8333, 0.6667, 0.0686], ["N", 0.8333, 0.1667, 0.0686], ["Ga", 0.0, 0.5, 0.1101], ["Ga", 0.1667, 0.8333, 0.1101], ["Ga", 0.0, 0.0, 0.1101], ["Ga", 0.1667, 0.3333, 0.1101], ["Ga", 0.3333, 0.6667, 0.1101], ["Ga", 0.3333, 0.1667, 0.1101], ["Ga", 0.5, 0.5, 0.1101], ["Ga", 0.6667, 0.8333, 0.1101], ["Ga", 0.5, 0.0, 0.1101], ["Ga", 0.6667, 0.3333, 0.1101], ["Ga", 0.8333, 0.6667, 0.1101], ["Ga", 0.8333, 0.1667, 0.1101], ["N", 0.1667, 0.6667, 0.1237], ["N", 0.3333, 1.0, 0.1237], ["N", 0.1667, 0.1667, 0.1237], ["N", 0.3333, 0.5, 0.1237], ["N", 0.5, 0.8333, 0.1237], ["N", 0.5, 0.3333, 0.1237], ["N", 0.6667, 0.6667, 0.1237], ["N", 0.8333, 1.0, 0.1237], ["N", 0.6667, 0.1667, 0.1237], ["N", 0.8333, 0.5, 0.1237], ["N", 0.0, 0.8333, 0.1237], ["N", 1.0, 0.3333, 0.1237], ["Ga", 0.1667, 0.6667, 0.1652], ["Ga", 0.3333, 1.0, 0.1652], ["Ga", 0.1667, 0.1667, 0.1652], ["Ga", 0.3333, 0.5, 0.1652], ["Ga", 0.5, 0.8333, 0.1652], ["Ga", 0.5, 0.3333, 0.1652], ["Ga", 0.6667, 0.6667, 0.1652], ["Ga", 0.8333, 1.0, 0.1652], ["Ga", 0.6667, 0.1667, 0.1652], ["Ga", 0.8333, 0.5, 0.1652], ["Ga", 0.0, 0.8333, 0.1652], ["Ga", 1.0, 0.3333, 0.1652], ["N", 0.0, 0.5, 0.1788], ["N", 0.1667, 0.8333, 0.1788], ["N", 0.0, 0.0, 0.1788], ["N", 0.1667, 0.3333, 0.1788], ["N", 0.3333, 0.6667, 0.1788], ["N", 0.3333, 0.1667, 0.1788], ["N", 0.5, 0.5, 0.1788], ["N", 0.6667, 0.8333, 0.1788], ["N", 0.5, 0.0, 0.1788], ["N", 0.6667, 0.3333, 0.1788], ["N", 0.8333, 0.6667, 0.1788], ["N", 0.8333, 0.1667, 0.1788], ["Ga", 0.0, 0.5, 0.2203], ["Ga", 0.1667, 0.8333, 0.2203], ["Ga", 0.0, 0.0, 0.2203], ["Ga", 0.1667, 0.3333, 0.2203], ["Ga", 0.3333, 0.6667, 0.2203], ["Ga", 0.3333, 0.1667, 0.2203], ["Ga", 0.5, 0.5, 0.2203], ["Ga", 0.6667, 0.8333, 0.2203], ["Ga", 0.5, 0.0, 0.2203], ["Ga", 0.6667, 0.3333, 0.2203], ["Ga", 0.8333, 0.6667, 0.2203], ["Ga", 0.8333, 0.1667, 0.2203], ["N", 0.1667, 0.6667, 0.2338], ["N", 0.3333, 1.0, 0.2338], ["N", 0.1667, 0.1667, 0.2338], ["N", 0.3333, 0.5, 0.2338], ["N", 0.5, 0.8333, 0.2338], ["N", 0.5, 0.3333, 0.2338], ["N", 0.6667, 0.6667, 0.2338], ["N", 0.8333, 1.0, 0.2338], ["N", 0.6667, 0.1667, 0.2338], ["N", 0.8333, 0.5, 0.2338], ["N", 0.0, 0.8333, 0.2338], ["N", 1.0, 0.3333, 0.2338], ["H", 0.3333, 1.0, 0.2554], ["H", 0.1667, 0.1667, 0.2554], ["H", 0.3333, 0.5, 0.2554], ["H", 0.5, 0.8333, 0.2554], ["H", 0.6667, 0.6667, 0.2554], ["H", 0.6667, 0.1667, 0.2554], ["H", 0.8333, 0.5, 0.2554], ["H", 0.0, 0.8333, 0.2554], ["H", 1.0, 0.3333, 0.2554], ["O", 0.2777, 0.7987, 0.905], ["O", 0.9907, 0.5, 0.6325], ["O", 0.8897, 0.251, 0.8534], ["O", 0.787, 0.7204, 0.8558], ["O", 0.0219, 0.5639, 0.7425], ["Zr", 0.7108, 0.098, 0.8731], ["O", 0.4133, 0.7655, 0.7341], ["O", 0.2647, 0.3159, 0.9108], ["O", 0.9555, 0.8886, 0.7387], ["Zr", 0.5225, 0.2931, 0.8739], ["Zr", 0.9302, 0.8145, 0.9348], ["Zr", 0.6909, 0.0234, 0.6567], ["O", 0.7762, 0.955, 0.8598], ["O", 0.3479, 0.1221, 0.8549], ["Zr", 0.2292, 0.1188, 0.8227], ["O", 0.4562, 0.6482, 0.7995], ["Zr", 0.0441, 0.3077, 0.8292], ["Sc", 0.6264, 0.5454, 0.7198], ["Zr", 0.9918, 0.3786, 0.761], ["O", 0.1725, 0.82, 0.6336], ["O", 0.7868, 0.9109, 0.7997], ["Zr", 0.4618, 0.1288, 0.9322], ["O", 0.8382, 0.1773, 0.9636], ["O", 0.5814, 0.0274, 0.8394], ["O", 0.2065, 0.789, 0.6863], ["O", 0.327, 0.3083, 0.6798], ["O", 0.4854, 0.7197, 0.8526], ["Zr", 0.8503, 0.5957, 0.8771], ["O", 0.0258, 0.7891, 0.9004], ["Zr", 0.1968, 0.6498, 0.717], ["O", 0.7819, 0.2661, 0.7504], ["O", 0.6007, 0.3611, 0.6996], ["O", 0.0583, 0.9852, 0.6833], ["O", 0.633, 0.6879, 0.6875], ["O", 0.2899, 0.779, 0.7952], ["Zr", 0.023, 0.6609, 0.6603], ["O", 0.3186, 0.6535, 0.9615], ["O", 0.0141, 0.9988, 0.9599], ["O", 0.3867, 0.0728, 0.6765], ["O", 0.6876, 0.8508, 0.9621], ["O", 0.058, 0.237, 0.6851], ["O", 0.3098, 0.5479, 0.6919], ["Zr", 0.7624, 0.0053, 0.9353], ["O", 0.0401, 0.1176, 0.8307], ["Zr", 0.4548, 0.6351, 0.6605], ["Sc", 0.6639, 0.5003, 0.9382], ["Zr", 0.7534, 0.0446, 0.7792], ["O", 0.8435, 0.1853, 0.6348], ["O", 0.5311, 0.0062, 0.6321], ["O", 0.6145, 0.7075, 0.7426], ["O", 0.092, 0.9205, 0.8434], ["O", 0.2684, 0.3258, 0.8134], ["Zr", 0.3088, 0.6592, 0.8811], ["O", 0.3493, 0.6966, 0.6344], ["O", 0.1893, 0.8343, 0.7389], ["O", 0.292, 0.8037, 0.8496], ["Zr", 0.8565, 0.8263, 0.6629], ["Zr", 0.8541, 0.3468, 0.9383], ["O", 0.2184, 0.493, 0.8507], ["O", 0.7162, 0.4056, 0.8617], ["O", 0.2833, 0.0482, 0.7908], ["O", 0.826, 0.1994, 0.9105], ["Zr", 0.3942, 0.5074, 0.8329], ["O", 0.0649, 0.4816, 0.8013], ["O", 0.8729, 0.6951, 0.6336], ["O", 0.9069, 0.7046, 0.6866], ["Zr", 0.6345, 0.2203, 0.7208], ["Zr", 0.4201, 0.6129, 0.7585], ["Sc", 0.1891, 0.1635, 0.9383], ["Zr", 0.6185, 0.8431, 0.7144], ["O", 0.7702, 0.5671, 0.7445], ["O", 0.821, 0.6562, 0.9627], ["O", 0.8426, 0.4925, 0.9153], ["O", 0.5041, 0.0153, 0.9587], ["O", 0.1403, 0.3228, 0.633], ["O", 0.5249, 0.333, 0.915], ["O", 0.4461, 0.0802, 0.734], ["Zr", 0.9742, 0.0534, 0.7188], ["O", 0.3457, 0.1722, 0.9614], ["O", 0.4525, 0.6348, 0.9036], ["O", 0.6826, 0.8398, 0.6361], ["O", 0.9209, 0.2228, 0.7929], ["O", 0.1796, 0.5302, 0.913], ["O", 0.1221, 0.8076, 0.9597], ["Zr", 0.1047, 0.6713, 0.8171], ["O", 0.0369, 0.2454, 0.7392], ["O", 0.4998, 0.5049, 0.9592], ["O", 0.0469, 0.5173, 0.6859], ["O", 0.0195, 0.6277, 0.8556], ["Sc", 0.665, 0.7736, 0.8863], ["O", 0.9859, 0.996, 0.6331], ["Zr", 0.2383, 0.3478, 0.7162], ["O", 0.8679, 0.9327, 0.9131], ["Sc", 0.354, 0.9461, 0.768], ["O", 0.5483, 0.9658, 0.7835], ["O", 0.3135, 0.1796, 0.6318], ["O", 0.1961, 0.1458, 0.7245], ["Sc", 0.2434, 0.9987, 0.7099], ["O", 0.2688, 0.0479, 0.9114], ["O", 0.4884, 0.4417, 0.8567], ["Zr", 0.4795, 0.2744, 0.6616], ["Zr", 0.3305, 0.4828, 0.9336], ["O", 0.7689, 0.0009, 0.7388], ["O", 0.4885, 0.5069, 0.6359], ["O", 0.6278, 0.9289, 0.9027], ["Zr", 0.4627, 0.8453, 0.8224], ["O", 0.4254, 0.4484, 0.7381], ["O", 0.6776, 0.3261, 0.9593], ["O", 0.8027, 0.9598, 0.6867], ["O", 0.7397, 0.6597, 0.9098], ["Sc", 0.0089, 0.3577, 0.6575], ["Zr", 0.1478, 0.163, 0.6557], ["Zr", 0.9607, 0.7178, 0.7516], ["O", 0.5088, 0.8475, 0.6784], ["Sc", 0.3559, 0.8852, 0.656], ["O", 0.6265, 0.3213, 0.6338], ["Zr", 0.8866, 0.9066, 0.8351], ["Zr", 0.1783, 0.6777, 0.9405], ["O", 0.0142, 0.499, 0.9616], ["Zr", 0.2105, 0.9114, 0.8778], ["O", 0.2134, 0.4981, 0.745], ["O", 0.187, 0.3247, 0.9617], ["O", 0.6894, 0.1381, 0.6901], ["O", 0.9898, 0.7208, 0.7933], ["O", 0.5541, 0.1335, 0.8934]]}, "structure_after_r2scan": {"lattice_angstrom": [[9.567, 5.524, 0.0], [-9.567, 5.524, 0.0], [0.0, 0.0, 47.167]], "sites_fractional": [["Ga", 0.9961, 0.5011, 0.5933], ["Ga", 0.1644, 0.833, 0.5944], ["Ga", 0.9934, 0.9973, 0.5937], ["Ga", 0.1633, 0.3346, 0.5939], ["Ga", 0.3308, 0.6692, 0.5948], ["Ga", 0.3282, 0.1673, 0.593], ["Ga", 0.4964, 0.4979, 0.5969], ["Ga", 0.6655, 0.8325, 0.596], ["Ga", 0.5034, 0.0027, 0.593], ["Ga", 0.661, 0.3332, 0.5959], ["Ga", 0.8343, 0.6681, 0.5952], ["Ga", 0.8339, 0.1712, 0.5948], ["N", 0.1647, 0.667, 0.5807], ["N", 0.3332, 0.0008, 0.5815], ["N", 0.1601, 0.1659, 0.5805], ["N", 0.3319, 0.5015, 0.582], ["N", 0.5003, 0.833, 0.581], ["N", 0.4956, 0.3346, 0.5809], ["N", 0.6648, 0.6654, 0.5826], ["N", 0.8283, 0.0011, 0.5813], ["N", 0.6682, 0.1712, 0.581], ["N", 0.8277, 0.4993, 0.5814], ["N", 0.9998, 0.8344, 0.5806], ["N", 0.9978, 0.3352, 0.5805], ["Ga", 0.1668, 0.6667, 0.5396], ["Ga", 0.3332, 0.9999, 0.5398], ["Ga", 0.1655, 0.1666, 0.5395], ["Ga", 0.3337, 0.5004, 0.5403], ["Ga", 0.5005, 0.8329, 0.5399], ["Ga", 0.5001, 0.3344, 0.54], ["Ga", 0.6662, 0.6663, 0.5407], ["Ga", 0.8321, 0.0001, 0.54], ["Ga", 0.6675, 0.168, 0.5398], ["Ga", 0.832, 0.4998, 0.5401], ["Ga", 0.0, 0.8333, 0.5396], ["Ga", 0.9996, 0.3333, 0.5395], ["N", 0.0, 0.5, 0.5262], ["N", 0.1667, 0.8333, 0.5262], ["N", 0.0, 0.0, 0.5262], ["N", 0.1667, 0.3333, 0.5262], ["N", 0.3333, 0.6667, 0.5262], ["N", 0.3333, 0.1667, 0.5262], ["N", 0.5, 0.5, 0.5262], ["N", 0.6667, 0.8333, 0.5262], ["N", 0.5, 0.0, 0.5262], ["N", 0.6667, 0.3333, 0.5262], ["N", 0.8333, 0.6667, 0.5262], ["N", 0.8333, 0.1667, 0.5262], ["Ga", 0.0, 0.5, 0.4847], ["Ga", 0.1667, 0.8333, 0.4847], ["Ga", 0.0, 0.0, 0.4847], ["Ga", 0.1667, 0.3333, 0.4847], ["Ga", 0.3333, 0.6667, 0.4847], ["Ga", 0.3333, 0.1667, 0.4847], ["Ga", 0.5, 0.5, 0.4847], ["Ga", 0.6667, 0.8333, 0.4847], ["Ga", 0.5, 0.0, 0.4847], ["Ga", 0.6667, 0.3333, 0.4847], ["Ga", 0.8333, 0.6667, 0.4847], ["Ga", 0.8333, 0.1667, 0.4847], ["N", 0.1667, 0.6667, 0.4712], ["N", 0.3333, 1.0, 0.4712], ["N", 0.1667, 0.1667, 0.4712], ["N", 0.3333, 0.5, 0.4712], ["N", 0.5, 0.8333, 0.4712], ["N", 0.5, 0.3333, 0.4712], ["N", 0.6667, 0.6667, 0.4712], ["N", 0.8333, 1.0, 0.4712], ["N", 0.6667, 0.1667, 0.4712], ["N", 0.8333, 0.5, 0.4712], ["N", 0.0, 0.8333, 0.4712], ["N", 1.0, 0.3333, 0.4712], ["Ga", 0.1667, 0.6667, 0.4297], ["Ga", 0.3333, 1.0, 0.4297], ["Ga", 0.1667, 0.1667, 0.4297], ["Ga", 0.3333, 0.5, 0.4297], ["Ga", 0.5, 0.8333, 0.4297], ["Ga", 0.5, 0.3333, 0.4297], ["Ga", 0.6667, 0.6667, 0.4297], ["Ga", 0.8333, 1.0, 0.4297], ["Ga", 0.6667, 0.1667, 0.4297], ["Ga", 0.8333, 0.5, 0.4297], ["Ga", 0.0, 0.8333, 0.4297], ["Ga", 1.0, 0.3333, 0.4297], ["N", 0.0, 0.5, 0.4161], ["N", 0.1667, 0.8333, 0.4161], ["N", 0.0, 0.0, 0.4161], ["N", 0.1667, 0.3333, 0.4161], ["N", 0.3333, 0.6667, 0.4161], ["N", 0.3333, 0.1667, 0.4161], ["N", 0.5, 0.5, 0.4161], ["N", 0.6667, 0.8333, 0.4161], ["N", 0.5, 0.0, 0.4161], ["N", 0.6667, 0.3333, 0.4161], ["N", 0.8333, 0.6667, 0.4161], ["N", 0.8333, 0.1667, 0.4161], ["Ga", 0.0, 0.5, 0.3746], ["Ga", 0.1667, 0.8333, 0.3746], ["Ga", 0.0, 0.0, 0.3746], ["Ga", 0.1667, 0.3333, 0.3746], ["Ga", 0.3333, 0.6667, 0.3746], ["Ga", 0.3333, 0.1667, 0.3746], ["Ga", 0.5, 0.5, 0.3746], ["Ga", 0.6667, 0.8333, 0.3746], ["Ga", 0.5, 0.0, 0.3746], ["Ga", 0.6667, 0.3333, 0.3746], ["Ga", 0.8333, 0.6667, 0.3746], ["Ga", 0.8333, 0.1667, 0.3746], ["N", 0.1667, 0.6667, 0.361], ["N", 0.3333, 1.0, 0.361], ["N", 0.1667, 0.1667, 0.361], ["N", 0.3333, 0.5, 0.361], ["N", 0.5, 0.8333, 0.361], ["N", 0.5, 0.3333, 0.361], ["N", 0.6667, 0.6667, 0.361], ["N", 0.8333, 1.0, 0.361], ["N", 0.6667, 0.1667, 0.361], ["N", 0.8333, 0.5, 0.361], ["N", 0.0, 0.8333, 0.361], ["N", 1.0, 0.3333, 0.361], ["H", 0.3333, 1.0, 0.3394], ["H", 0.1667, 0.1667, 0.3394], ["H", 0.3333, 0.5, 0.3394], ["H", 0.5, 0.8333, 0.3394], ["H", 0.6667, 0.6667, 0.3394], ["H", 0.6667, 0.1667, 0.3394], ["H", 0.8333, 0.5, 0.3394], ["H", 0.0, 0.8333, 0.3394], ["H", 1.0, 0.3333, 0.3394], ["Ga", 0.002, 0.4998, 0.0024], ["Ga", 0.1702, 0.8361, 0.0008], ["Ga", 0.002, 0.9987, 0.9987], ["Ga", 0.1683, 0.331, 0.9991], ["Ga", 0.3346, 0.6652, 0.0003], ["Ga", 0.3368, 0.1652, 0.0009], ["Ga", 0.4995, 0.5007, 0.9992], ["Ga", 0.6714, 0.8323, 0.9998], ["Ga", 0.5036, 0.0002, 0.9988], ["Ga", 0.6714, 0.3331, 0.002], ["Ga", 0.8338, 0.6653, 0.001], ["Ga", 0.8367, 0.1667, 0.0006], ["N", 0.1694, 0.6675, 0.0142], ["N", 0.339, 1.0, 0.014], ["N", 0.1682, 0.1645, 0.0132], ["N", 0.3334, 0.4982, 0.0134], ["N", 0.5027, 0.8329, 0.0125], ["N", 0.5031, 0.3349, 0.0131], ["N", 0.6659, 0.6647, 0.0139], ["N", 0.838, 0.0007, 0.0136], ["N", 0.6683, 0.1648, 0.0141], ["N", 0.8365, 0.5011, 0.0149], ["N", 0.0015, 0.8335, 0.0134], ["N", 0.0039, 0.3329, 0.0137], ["Ga", 0.1674, 0.6671, 0.0553], ["Ga", 0.3346, 0.0, 0.055], ["Ga", 0.1663, 0.1661, 0.0546], ["Ga", 0.3332, 0.4996, 0.0547], ["Ga", 0.5005, 0.8336, 0.0544], ["Ga", 0.5002, 0.334, 0.0548], ["Ga", 0.6661, 0.6663, 0.055], ["Ga", 0.8343, 0.0001, 0.0548], ["Ga", 0.6665, 0.1658, 0.0551], ["Ga", 0.8337, 0.5006, 0.0557], ["Ga", 0.0001, 0.8338, 0.0548], ["Ga", 0.0008, 0.3329, 0.0551], ["N", 0.0, 0.5, 0.0686], ["N", 0.1667, 0.8333, 0.0686], ["N", 0.0, 0.0, 0.0686], ["N", 0.1667, 0.3333, 0.0686], ["N", 0.3333, 0.6667, 0.0686], ["N", 0.3333, 0.1667, 0.0686], ["N", 0.5, 0.5, 0.0686], ["N", 0.6667, 0.8333, 0.0686], ["N", 0.5, 0.0, 0.0686], ["N", 0.6667, 0.3333, 0.0686], ["N", 0.8333, 0.6667, 0.0686], ["N", 0.8333, 0.1667, 0.0686], ["Ga", 0.0, 0.5, 0.1101], ["Ga", 0.1667, 0.8333, 0.1101], ["Ga", 0.0, 0.0, 0.1101], ["Ga", 0.1667, 0.3333, 0.1101], ["Ga", 0.3333, 0.6667, 0.1101], ["Ga", 0.3333, 0.1667, 0.1101], ["Ga", 0.5, 0.5, 0.1101], ["Ga", 0.6667, 0.8333, 0.1101], ["Ga", 0.5, 0.0, 0.1101], ["Ga", 0.6667, 0.3333, 0.1101], ["Ga", 0.8333, 0.6667, 0.1101], ["Ga", 0.8333, 0.1667, 0.1101], ["N", 0.1667, 0.6667, 0.1237], ["N", 0.3333, 1.0, 0.1237], ["N", 0.1667, 0.1667, 0.1237], ["N", 0.3333, 0.5, 0.1237], ["N", 0.5, 0.8333, 0.1237], ["N", 0.5, 0.3333, 0.1237], ["N", 0.6667, 0.6667, 0.1237], ["N", 0.8333, 1.0, 0.1237], ["N", 0.6667, 0.1667, 0.1237], ["N", 0.8333, 0.5, 0.1237], ["N", 0.0, 0.8333, 0.1237], ["N", 1.0, 0.3333, 0.1237], ["Ga", 0.1667, 0.6667, 0.1652], ["Ga", 0.3333, 1.0, 0.1652], ["Ga", 0.1667, 0.1667, 0.1652], ["Ga", 0.3333, 0.5, 0.1652], ["Ga", 0.5, 0.8333, 0.1652], ["Ga", 0.5, 0.3333, 0.1652], ["Ga", 0.6667, 0.6667, 0.1652], ["Ga", 0.8333, 1.0, 0.1652], ["Ga", 0.6667, 0.1667, 0.1652], ["Ga", 0.8333, 0.5, 0.1652], ["Ga", 0.0, 0.8333, 0.1652], ["Ga", 1.0, 0.3333, 0.1652], ["N", 0.0, 0.5, 0.1788], ["N", 0.1667, 0.8333, 0.1788], ["N", 0.0, 0.0, 0.1788], ["N", 0.1667, 0.3333, 0.1788], ["N", 0.3333, 0.6667, 0.1788], ["N", 0.3333, 0.1667, 0.1788], ["N", 0.5, 0.5, 0.1788], ["N", 0.6667, 0.8333, 0.1788], ["N", 0.5, 0.0, 0.1788], ["N", 0.6667, 0.3333, 0.1788], ["N", 0.8333, 0.6667, 0.1788], ["N", 0.8333, 0.1667, 0.1788], ["Ga", 0.0, 0.5, 0.2203], ["Ga", 0.1667, 0.8333, 0.2203], ["Ga", 0.0, 0.0, 0.2203], ["Ga", 0.1667, 0.3333, 0.2203], ["Ga", 0.3333, 0.6667, 0.2203], ["Ga", 0.3333, 0.1667, 0.2203], ["Ga", 0.5, 0.5, 0.2203], ["Ga", 0.6667, 0.8333, 0.2203], ["Ga", 0.5, 0.0, 0.2203], ["Ga", 0.6667, 0.3333, 0.2203], ["Ga", 0.8333, 0.6667, 0.2203], ["Ga", 0.8333, 0.1667, 0.2203], ["N", 0.1667, 0.6667, 0.2338], ["N", 0.3333, 1.0, 0.2338], ["N", 0.1667, 0.1667, 0.2338], ["N", 0.3333, 0.5, 0.2338], ["N", 0.5, 0.8333, 0.2338], ["N", 0.5, 0.3333, 0.2338], ["N", 0.6667, 0.6667, 0.2338], ["N", 0.8333, 1.0, 0.2338], ["N", 0.6667, 0.1667, 0.2338], ["N", 0.8333, 0.5, 0.2338], ["N", 0.0, 0.8333, 0.2338], ["N", 1.0, 0.3333, 0.2338], ["H", 0.3333, 1.0, 0.2554], ["H", 0.1667, 0.1667, 0.2554], ["H", 0.3333, 0.5, 0.2554], ["H", 0.5, 0.8333, 0.2554], ["H", 0.6667, 0.6667, 0.2554], ["H", 0.6667, 0.1667, 0.2554], ["H", 0.8333, 0.5, 0.2554], ["H", 0.0, 0.8333, 0.2554], ["H", 1.0, 0.3333, 0.2554], ["O", 0.2231, 0.777, 0.9042], ["O", 0.9878, 0.4986, 0.6322], ["O", 0.8324, 0.2457, 0.8535], ["O", 0.7403, 0.7197, 0.8571], ["O", 0.0024, 0.5587, 0.7421], ["Zr", 0.6529, 0.0871, 0.8717], ["O", 0.395, 0.7531, 0.7324], ["O", 0.3013, 0.3198, 0.9096], ["O", 0.9195, 0.8764, 0.7378], ["Zr", 0.4391, 0.2758, 0.8817], ["Zr", 0.865, 0.8206, 0.934], ["Zr", 0.6838, 0.0183, 0.6566], ["O", 0.721, 0.9474, 0.8592], ["O", 0.2834, 0.1031, 0.8582], ["Zr", 0.1872, 0.1237, 0.8245], ["O", 0.4145, 0.6388, 0.7983], ["Zr", 0.993, 0.301, 0.8299], ["Sc", 0.6028, 0.5324, 0.7192], ["Zr", 0.9664, 0.3723, 0.7607], ["O", 0.1695, 0.8184, 0.6334], ["O", 0.7455, 0.911, 0.8], ["Zr", 0.4283, 0.085, 0.9303], ["O", 0.8327, 0.176, 0.9618], ["O", 0.5304, 0.0142, 0.8372], ["O", 0.1991, 0.787, 0.6861], ["O", 0.3085, 0.2906, 0.6806], ["O", 0.4346, 0.702, 0.8515], ["Zr", 0.801, 0.5912, 0.8783], ["O", 0.9781, 0.8057, 0.9003], ["Zr", 0.1791, 0.647, 0.7176], ["O", 0.7552, 0.2549, 0.7494], ["O", 0.584, 0.3534, 0.6983], ["O", 0.0452, 0.9803, 0.6833], ["O", 0.6221, 0.6789, 0.687], ["O", 0.2479, 0.7803, 0.795], ["Zr", 0.0179, 0.6595, 0.6598], ["O", 0.3126, 0.6443, 0.961], ["O", 0.0098, 0.9924, 0.9586], ["O", 0.3807, 0.0706, 0.6763], ["O", 0.7004, 0.8507, 0.9614], ["O", 0.042, 0.2297, 0.6847], ["O", 0.2989, 0.5347, 0.6907], ["Zr", 0.6944, 1.0, 0.9364], ["O", 0.995, 0.1148, 0.8357], ["Zr", 0.4421, 0.6243, 0.6602], ["Sc", 0.6526, 0.4874, 0.9397], ["Zr", 0.7138, 0.0425, 0.7778], ["O", 0.8378, 0.1819, 0.635], ["O", 0.5244, 0.0009, 0.6319], ["O", 0.5941, 0.6946, 0.7422], ["O", 0.0458, 0.9121, 0.8408], ["O", 0.1985, 0.3197, 0.8104], ["Zr", 0.2678, 0.6463, 0.8804], ["O", 0.3411, 0.6879, 0.6339], ["O", 0.1657, 0.8324, 0.7383], ["O", 0.2417, 0.7853, 0.8492], ["Zr", 0.8475, 0.8204, 0.6632], ["Zr", 0.8421, 0.3492, 0.9376], ["O", 0.1683, 0.4778, 0.852], ["O", 0.6371, 0.409, 0.8708], ["O", 0.2508, 0.0579, 0.7929], ["O", 0.7529, 0.1834, 0.9114], ["Zr", 0.3387, 0.4916, 0.831], ["O", 0.0245, 0.4771, 0.8014], ["O", 0.8667, 0.6904, 0.6338], ["O", 0.9014, 0.7008, 0.6868], ["Zr", 0.6081, 0.2072, 0.7194], ["Zr", 0.3981, 0.6014, 0.7572], ["Sc", 0.187, 0.1541, 0.9389], ["Zr", 0.6024, 0.8315, 0.7138], ["O", 0.7469, 0.5513, 0.7432], ["O", 0.8151, 0.6589, 0.9623], ["O", 0.8314, 0.4971, 0.9154], ["O", 0.522, 0.0103, 0.9588], ["O", 0.1352, 0.3203, 0.633], ["O", 0.5182, 0.2923, 0.923], ["O", 0.4182, 0.0785, 0.7344], ["Zr", 0.9529, 0.0477, 0.7191], ["O", 0.3316, 0.146, 0.9622], ["O", 0.4239, 0.6297, 0.9025], ["O", 0.6772, 0.8354, 0.6359], ["O", 0.884, 0.2161, 0.7926], ["O", 0.1609, 0.5128, 0.9142], ["O", 0.1822, 0.8303, 0.9623], ["Zr", 0.0611, 0.6666, 0.8169], ["O", 0.0128, 0.2384, 0.7391], ["O", 0.4905, 0.5011, 0.9596], ["O", 0.0382, 0.5153, 0.6858], ["O", 0.9655, 0.6226, 0.8546], ["Sc", 0.6225, 0.7728, 0.8863], ["O", 0.9774, 0.9899, 0.6328], ["Zr", 0.2168, 0.3368, 0.7162], ["O", 0.8001, 0.9297, 0.9115], ["Sc", 0.3178, 0.9537, 0.7696], ["O", 0.508, 0.9592, 0.7821], ["O", 0.3015, 0.172, 0.6315], ["O", 0.1715, 0.1354, 0.7255], ["Sc", 0.2298, 0.9967, 0.7088], ["O", 0.2397, 0.0386, 0.9116], ["O", 0.4048, 0.3857, 0.8501], ["Zr", 0.4691, 0.2735, 0.6603], ["Zr", 0.3255, 0.4835, 0.9333], ["O", 0.7408, 0.9923, 0.7386], ["O", 0.4793, 0.4926, 0.6364], ["O", 0.5613, 0.9182, 0.9029], ["Zr", 0.4182, 0.8325, 0.8208], ["O", 0.4029, 0.4346, 0.7381], ["O", 0.6988, 0.3492, 0.9632], ["O", 0.7894, 0.9522, 0.6866], ["O", 0.6936, 0.6472, 0.9116], ["Sc", 0.0039, 0.3563, 0.6573], ["Zr", 0.1355, 0.1562, 0.6555], ["Zr", 0.9346, 0.7094, 0.7493], ["O", 0.4981, 0.8379, 0.6775], ["Sc", 0.351, 0.8841, 0.6565], ["O", 0.6193, 0.315, 0.6335], ["Zr", 0.8415, 0.9038, 0.8354], ["Zr", 0.1614, 0.6676, 0.9419], ["O", 0.0032, 0.4999, 0.9628], ["Zr", 0.1582, 0.8965, 0.8766], ["O", 0.1915, 0.4901, 0.7441], ["O", 0.1826, 0.3192, 0.9601], ["O", 0.6686, 0.1231, 0.69], ["O", 0.9518, 0.7128, 0.7909], ["O", 0.4861, 0.1085, 0.8884]]}, "definitions": "The barrier for holes is the channel's valence edge less the insulator's, and that for electrons is the insulator's conduction edge less the channel's. By our own rule, the glass's valence edge passes over one filled level for every 20 anions, which in oxides usually puts it 0.2 to 0.7 eV under the highest, and with nitrogen can put it further. Its conduction edge passes over up to as many empty levels that are spread over fewer than ten atoms.", "run_times": ["r²SCAN and HSE06 on the channel's crystal (4 atoms): 11 s on 16 vCPUs (Intel Xeon).", "melt, quench and vibrations of the glass with PET-MAD, 6 runs (87 atoms): 1,671 to 1,768 s each on 4 vCPUs (AMD EPYC).", "r²SCAN relaxation of the glass in the DFT code, 6 runs (87 atoms): 64 to 250 s each on 16 vCPUs (AMD EPYC, Intel Xeon).", "levels of the glass in the DFT code, once with HSE06 and twice with dielectric-dependent PBE0, 6 runs (87 atoms): 143 to 413 s each on 16 vCPUs (AMD EPYC).", "melt and quench of the insulator on the channel with PET-MAD, 10 runs (293 atoms): 1,085 to 1,841 s each on 16 vCPUs (AMD EPYC, Intel Xeon).", "r²SCAN relaxation of the stack in the DFT code, 10 runs (383 atoms): 348 to 1,406 s each on 16 vCPUs (AMD EPYC, Intel Xeon)."]}